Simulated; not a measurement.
{"formula": "In2SnBi3", "space_group": "P2_1/m", "property": "plasma frequency and Fermi velocity", "method": {"name": "r²SCAN+rVV10", "program": "The DFT code and BoltzTraP2 26.3.1", "known_error": "In our tests on 28 metals, its plasma frequencies missed the measured ones by 13% in the median and were mostly too high, most of all in the magnets Fe and FeSn, at 1.7 and 2.6 times the measured."}, "notes": ["BoltzTraP2 interpolated the bands from 9933 irreducible k-points. The sums over the Fermi surface are at 300 K, without spin–orbit coupling. The plasma frequency is Drude's, unscreened. All electrons are taken to have one mean free path λ, which isn't calculated. Correlations that make electrons heavier are left out."], "structure": {"cell": {"a": 7.095, "b": 5.567, "c": 9.229, "beta": 104.07}, "sites": [["In", "2e", 0.082, 0.25, 0.3227], ["In", "2e", 0.7689, 0.25, 1.0117], ["Sn", "2e", 0.0749, 0.25, 0.8353], ["Bi", "2e", 0.413, 0.25, 0.6734], ["Bi", "2e", 0.4106, 0.25, 0.1535], ["Bi", "2e", 0.7672, 0.25, 0.5063]], "relaxed_in": "r²SCAN+rVV10", "starting_structure": "a calculated one from the Alexandria database"}, "values": {"plasma_frequency_eV": 5.79, "rms_fermi_velocity_1e5_m_per_s": 8.98, "resistivity_times_mean_free_path_1e-16_ohm_m2": 14.0, "lowest_plasma_frequency_eV": 5.12, "highest_plasma_frequency_eV": 6.26, "resistivity_times_mean_free_path_along_best_axis_1e-16_ohm_m2": 12.2, "resistivity_times_mean_free_path_along_worst_axis_1e-16_ohm_m2": 16.9}, "ground_state": {"method": "r²SCAN+rVV10", "program": "dft", "energy_above_hull_meV_per_atom": 67, "magnetic_order": "none"}, "notes_on_the_results": {"notes": ["The plasma frequency is 6.26 eV along b, 5.93 at 16° from a and 5.12 at 16° from the normal to the ab plane, with a root mean square of 5.79. On their own k-mesh, these sums have 0.47 states per eV and atom at the Fermi level.", "The resistivity times λ is 12.2 × 10⁻¹⁶ Ω m² along b, 13.6 at 15° from a and 16.9 at 15° from the normal to the ab plane, with a harmonic mean of 14.0."]}, "run_times": {"this_property": ["r²SCAN+rVV10 single point with band energies, 17 runs (12 atoms, 120 k-points): from 16 s (bands at 171 k-points) to 91 s (bands at 1,656 k-points) on 16 vCPUs (AMD EPYC), summing to 15 min.", "BoltzTraP2, band interpolation and Boltzmann transport, 4 runs (12 atoms, 9 bands): from 6 s (64 irreducible k-points) to 20 s (1,240 irreducible k-points) on 4 vCPUs (AMD EPYC), summing to 44 s.", "BoltzTraP2, band interpolation and Boltzmann transport, 2 runs (12 atoms, 9 bands): 30 s (3,432 irreducible k-points) and 4.8 min (9,933 irreducible k-points) on 32 vCPUs.", "Together these used 6.9 vCPU-hours."]}}